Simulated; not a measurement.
{"series": "In in the voids of amorphous compounds that are half Ta", "what_changes": "the other half", "about": "These values are gathered from the members' own records, and the series may have further members that aren't given here. A pair of members is compared in the methods that have both. The methods disagree on it if two put it in opposite orders, each by more than any stated margin, and it's otherwise too close to tell if one is within that margin. Signs are counted likewise. A percentage is null where the mean size is within the margin. Agreement between methods doesn't show that they're right.", "quantities": [{"quantity": "the mean solution energy of an extra atom that was put into a void, against its element, in eV", "methods_and_checks": ["Plane-wave PAW DFT, on paths that a learned potential proposed, in cells of 100 to 120 atoms that learned potentials quenched. The other methods are single points on them, and PBEsol's and RPBE's are scaled to their own volumes. This missed its check. It rests on three loose measurements of Cu's activation energy, with a mark of 25% on average. The last probably includes the energy of solution, and our mean top over the element is 58% under it. We found no value that we could use for amorphous Ta–N, Ta–Si–N, Ti–Si–N, W–N or a carbide. In 32 scored cases in metallic glasses the same barrier was on average 53% off, and too low in all. So these single hops' barriers and rates shouldn't be taken for those of long-range diffusion. No solution energy was checked. Sites differ, so in nitrides and carbides a case's mean solution energy has a standard error of about 0.24 eV (34% of its typical size), and its mean barrier one of 0.23 eV (18%). In other hosts those are 0.16 eV (26%) and 0.18 eV (16%)."], "members": [{"member": "amorphous TaC", "note": "Its record has doubts on 3 of 6 places.", "r²SCAN": 1.18, "PBEsol": 0.72, "RPBE": 1.35}, {"member": "amorphous Ta₅₀C₂₅N₂₅", "note": "Its record has doubts on 1 of 6 places.", "r²SCAN": 2.04, "PBEsol": 1.6, "RPBE": 2.18}, {"member": "amorphous TaN", "note": "Its record has doubts on 2 of 6 places.", "r²SCAN": 2.0, "PBEsol": 1.64, "RPBE": 2.19}, {"member": "amorphous Ta₅₀N₃₂O₁₈", "note": "Its record has doubts on 4 of 6 places.", "r²SCAN": 1.63, "PBEsol": 1.44, "RPBE": 2.09}], "agreement": {"margin": 0.05, "all methods": {"on_each_member's_sign": {"agree": 4, "disagree": 0}, "on_each_pair's_order": {"agree": 5, "disagree": 0, "too_close_to_tell": 1}}, "PBEsol against r²SCAN": {"on_each_member's_sign": {"agree": 4, "disagree": 0}, "on_each_pair's_order": {"agree": 5, "disagree": 0, "too_close_to_tell": 1}, "mean_difference": -0.362, "mean_absolute_difference_as_percent_of_the_mean_size": 21.2, "mean_absolute_difference_in_changes_between_members_as_percent_of_their_mean_size": 30.2}, "RPBE against r²SCAN": {"on_each_member's_sign": {"agree": 4, "disagree": 0}, "on_each_pair's_order": {"agree": 5, "disagree": 0, "too_close_to_tell": 1}, "mean_difference": 0.24, "mean_absolute_difference_as_percent_of_the_mean_size": 14.0, "mean_absolute_difference_in_changes_between_members_as_percent_of_their_mean_size": 33.2}}}, {"quantity": "the mean barrier of the lowest single hop that was found from where it came to rest, in eV", "methods_and_checks": ["Plane-wave PAW DFT, on paths that a learned potential proposed, in cells of 100 to 120 atoms that learned potentials quenched. The other methods are single points on them, and PBEsol's and RPBE's are scaled to their own volumes. This missed its check. It rests on three loose measurements of Cu's activation energy, with a mark of 25% on average. The last probably includes the energy of solution, and our mean top over the element is 58% under it. We found no value that we could use for amorphous Ta–N, Ta–Si–N, Ti–Si–N, W–N or a carbide. In 32 scored cases in metallic glasses the same barrier was on average 53% off, and too low in all. So these single hops' barriers and rates shouldn't be taken for those of long-range diffusion. No solution energy was checked. Sites differ, so in nitrides and carbides a case's mean solution energy has a standard error of about 0.24 eV (34% of its typical size), and its mean barrier one of 0.23 eV (18%). In other hosts those are 0.16 eV (26%) and 0.18 eV (16%)."], "members": [{"member": "amorphous TaC", "note": "Its record has doubts on 3 of 6 places.", "r²SCAN": 1.78, "PBEsol": 1.7, "RPBE": 1.61}, {"member": "amorphous Ta₅₀C₂₅N₂₅", "note": "Its record has doubts on 1 of 6 places.", "r²SCAN": 2.44, "PBEsol": 2.43, "RPBE": 2.25}, {"member": "amorphous TaN", "note": "5 of 6 places gave a value. Its record has doubts on 2 of 6 places.", "r²SCAN": 3.36, "PBEsol": 3.51, "RPBE": 3.06}, {"member": "amorphous Ta₅₀N₃₂O₁₈", "note": "Its record has doubts on 4 of 6 places.", "PBEsol": 2.03, "RPBE": 1.92}]}, {"quantity": "the mean energy at that hop's top, against the guest's element, in eV", "methods_and_checks": ["Plane-wave PAW DFT, on paths that a learned potential proposed, in cells of 100 to 120 atoms that learned potentials quenched. The other methods are single points on them, and PBEsol's and RPBE's are scaled to their own volumes. This missed its check. It rests on three loose measurements of Cu's activation energy, with a mark of 25% on average. The last probably includes the energy of solution, and our mean top over the element is 58% under it. We found no value that we could use for amorphous Ta–N, Ta–Si–N, Ti–Si–N, W–N or a carbide. In 32 scored cases in metallic glasses the same barrier was on average 53% off, and too low in all. So these single hops' barriers and rates shouldn't be taken for those of long-range diffusion. No solution energy was checked. Sites differ, so in nitrides and carbides a case's mean solution energy has a standard error of about 0.24 eV (34% of its typical size), and its mean barrier one of 0.23 eV (18%). In other hosts those are 0.16 eV (26%) and 0.18 eV (16%)."]}]}